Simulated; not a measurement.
{"formula": "Li3Co2H9", "space_group": "P6_3/mmc", "property": "effective masses", "method": {"name": "r²SCAN without spin–orbit coupling or phonons, as the bare bands' conductivity masses, averaged over each edge's carriers at 300 K", "program": "The DFT code and BoltzTraP2 26.3.1"}, "notes": ["A carrier's mass is the harmonic mean over directions.", "The distance to the next band is the least at one k-point, among the states within 0.1 eV of the edge.", "Coordinates of k are in the reciprocal axes of the conventional cell.", "The remaining notes are on the crystal's structure and ground state.", "The gap in r²SCAN is typically 20 to 30% too narrow, by our tests.", "r²SCAN puts the magnetic metals Cr, Fe and Co too low in energy beside many of their compounds, so this crystal's energy above the hull may be too high."], "caution": "Some of these results are doubtful; see the notes after them.", "structure": {"cell": {"a": 4.469, "c": 11.908}, "sites": [["Li", "2b", 0, 0, 0.25], ["Li", "4f", "1/3", "2/3", 0.0668], ["Co", "4f", "1/3", "2/3", 0.6588], ["H", "6h", 0.5051, 0.0102, 0.25], ["H", "12k", 0.1835, 0.367, 0.5818]], "relaxed_in": "r²SCAN", "starting_structure": "a calculated one from the Alexandria database"}, "values": {"electron_mass_mₑ": 1.5, "electron_masses_by_direction_mₑ": {"in the ab plane": 2.6, "along c": 0.85}, "electron_density_of_states_mass_mₑ": 3.4, "effective_density_of_conduction_states_at_300_K_per_cm3": 1.6e+20, "conduction_bottom_at": "K", "distance_to_the_next_conduction_band_eV": 0.39, "hole_mass_mₑ": 16, "hole_masses_by_direction_mₑ": {"in the ab plane": 20, "along c": 12}, "hole_density_of_states_mass_mₑ": 26, "effective_density_of_valence_states_at_300_K_per_cm3": 3.3e+21, "valence_top_at": "M", "distance_to_the_next_valence_band_eV": 0.0}, "ground_state": {"method": "r²SCAN", "program": "dft", "energy_above_hull_meV_per_atom": 58, "magnetic_order": "none"}, "notes_on_the_results": {"notes": ["HSE06 puts the valence top near k = (0.17, 0, 0), so the holes' masses may differ from these.", "The gap of these bands, 1.43 eV, is well under HSE06's with spin–orbit coupling, 3.38, but HSE06 can overstate the gaps of such compounds, so either may be the nearer."], "on_the_method": {"known_error": "We have no test on bands as narrow as its holes', whose masses depend strongly on the functional, and whose real carriers often hop as small polarons."}}, "run_times": {"this_property": ["r²SCAN single point with band energies, 6 runs (28 atoms, 50 k-points): from 5 s (bands at 40 k-points) to 16 s (bands at 320 k-points) on 16 vCPUs (Intel Xeon), summing to 63 s.", "BoltzTraP2, band interpolation and Boltzmann transport (28 atoms, 8 bands, 340 irreducible k-points): 24 s on 4 vCPUs (AMD EPYC).", "Together these used 18 vCPU-minutes."]}}